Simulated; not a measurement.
{"formula": "Rh2In2Ga", "space_group": "Immm", "property": "Bader charges", "method": {"name": "r²SCAN, with Bader's analysis of the density", "program": "our DFT code", "known_error": "In our tests on over 100 crystals, our DFT code's and VASP's mean charges of an element differed by 0.01 e in the median, and by about 0.3 e at most, in perchlorates, where our DFT code's match a calculation with all the electrons."}, "notes": ["A Bader charge is not an oxidation state: in a salt it's usually smaller, and in an alloy it also counts how the atoms share the space.", "Our own script averages the atoms' charges, and gives any maximum of the density on a bond between two like atoms of a non-metal or metalloid to those atoms.", "Electrons between the atoms, as in an electride, count as an atom's unless the density has a maximum there."], "structure": {"cell": {"a": 3.891, "b": 5.693, "c": 7.929}, "sites": [["Rh", "4g", 0, 0.2584, 0], ["In", "4i", 0, 0, 0.3034], ["Ga", "2b", 0, 0.5, 0.5]], "relaxed_in": "r²SCAN", "starting_structure": "a calculated one from the Alexandria database"}, "values": {"mean_charges_e": {"Rh": -0.84, "In": 0.61, "Ga": 0.47}, "mean_basin_volumes_Å3": {"Rh": 19.1, "In": 18.0, "Ga": 13.6}}, "ground_state": {"method": "r²SCAN", "program": "our DFT code", "energy_above_hull_meV_per_atom": 40, "magnetic_order": "none"}, "run_times": {"this_property": ["Our DFT code, r²SCAN single point with Bader charges (5 atoms, 1,215 k-points): 22 s on 4 vCPUs (AMD EPYC)."]}}